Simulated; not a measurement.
{"formula": "Cs2Cd2F7", "space_group": "C2/m", "property": "band gap", "method": {"name": "HSE06, without phonons or spin–orbit coupling", "program": "dft", "known_error": "We have no test on such magnets, and in our tests on 44 magnetic insulators of 3d metals HSE06 missed the measured gap by 0.7 eV on average."}, "notes": ["The least direct gap is taken within one spin.", "HSE06's band edges were sought on its k-mesh, at points where the ground state's bands lie at or near their edges, and where its own levels pointed to a narrower gap. So a place that symmetry doesn't fix is usually taken from those bands, and is only rough.", "Coordinates of k are in the reciprocal axes of the conventional cell.", "The remaining notes are on the crystal's structure and ground state.", "r²SCAN can give a metal moments that are too large, or that the real one lacks, and can choose the wrong order."], "caution": "The crystal's structure or ground state is in some doubt; see the notes after the results.", "structure": {"cell": {"a": 7.391, "b": 13.901, "c": 4.474, "beta": 108.17}, "sites": [["Cs", "4g", 0, 0.1848, 0], ["Cd", "4i", 0.3115, 0, 0.6554], ["F", "2c", 0, 0, 0.5], ["F", "4i", 0.3657, 0, 0.1833], ["F", "8j", 0.211, 0.3515, 0.3513]], "relaxed_in": "r²SCAN", "starting_structure": "a calculated one from the Alexandria database"}, "values": {"band_gap_eV": 0.18, "gap_type": "indirect", "valence_top_at": "zone-boundary point k = (0, 1, 0.5)", "conduction_bottom_at": "near k = (0.29, 1, 0.07)", "least_direct_gap_eV": 0.25, "least_direct_gap_at": "zone-boundary point k = (0, 1, 0.5)", "sizes_of_the_largest_moments_within_atomic_spheres_μB": {"F": 0.19, "Cd": 0.11}}, "ground_state": {"method": "r²SCAN", "program": "dft", "energy_above_hull_meV_per_atom": 69, "band_gap_eV": 0.0, "magnetic_order": "ferromagnetic", "kind_of_order_is_decided_in_this_method": false}, "notes_on_the_results": {"notes": ["Both edges belong to the minority spin.", "The remaining notes are on the crystal's structure and ground state.", "The magnetic order is undecided, since a rougher run with opposed spins, which are slight within the atomic spheres, ended near or below parallel spins and wasn't followed up.", "The crystal's carriers and moments are those of holes in its anions' p bands. A functional without exact exchange spreads such holes too far, and so can a hybrid on the same symmetric structure. A real crystal would probably trap them, on single anions or in bonds between two, and not be a magnetic metal."]}, "run_times": {"this_property": ["HSE06 single point with band energies, 2 runs (11 atoms, 60 k-points, spin-polarised): 79 s (bands at 5 k-points) and 94 s (bands at 6 k-points) on 16 vCPUs (Intel Xeon)."]}}